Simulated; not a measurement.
{"defect": "a dangling bond on Ga, backed by three As", "passivant": "Cl", "place": "0.9 Å into the GaAs from interface 2, the lower (110) face of GaAs under HfO₂", "stack": "HfO₂ on GaAs(110)", "series": ["one dangling bond's passivants (at H104, a dangling bond on Ga, backed by three As) in a stack of HfO₂ on GaAs(110), by the passivant", "Cl on the dangling bonds in a stack of HfO₂ on GaAs(110)"], "model": "The clean cell has 217 atoms and is 11.3 × 12.0 Å in the plane. It repeats 16 Å of GaAs and 11 Å of amorphous HfO₂, with no vacuum. The cell is a periodic stack of 16 Å of GaAs(110), at its own r²SCAN lattice in the plane, and 11 Å of amorphous HfO₂, of about 9.7 g/cm³. The channel's two faces have 10 As–Hf, 10 Ga–O, 2 Ga–H and 2 As–H bonds. The film has just enough oxygen to close every shell. The learned potentials NEP89 and PET-MAD melted the film and cooled it over about 160 ps, with restraints that kept the faces' chosen bonds, the layers and a small dipole, and kept it from crystallising. It was chosen from several such quenches for a clean gap and a weak field in the channel, in r²SCAN. r²SCAN made and undid 12 defects in it, to let it settle, and relaxed its atoms and its period. A real interface has many local structures, and this is only one model. Its faces' As was allowed to bond to the film's metal but not to O, which sets a large dipole. One As atom there is threefold. In HSE06 the film's bands, and probably its defects' levels with them, lie 1.1 eV lower against the channel than on a cation-terminated (001) face, and the barrier for electrons is 1.0 eV in place of 2.1.", "method": "Plane-wave PAW DFT in our DFT code, with waves that fade out about a cutoff of 510 eV and end at 561, the one k-point (¼, ¼, ¼) and 0.01 eV of Gaussian smearing. The meta-GGA r²SCAN and the screened hybrid HSE06 each relaxed all the atoms, at a fixed lattice. The learned potential PET-MAD, which knows no charge, relaxed 10 starts of the bare defect and 40 with the passivant, and proposed their forms. Rough neutral single points, and then the relaxed states' orbitals, suggested which charges could be stable with the Fermi level between about -1.6 and 2.4 eV on HSE06's scale below. No charge past ±4 was tried, nor past ±2 in a cell that differs from the clean one only by an O atom or an added H. r²SCAN relaxed the likeliest forms, and any that were built by rule, with the charge +1, 0 or −1 when bare and 0 with the passivant. In each charge that the passivated one held, it also relaxed any new form among the lowest two that another learned potential found from those forms and 32 or more distortions. For the passivated defect that search had two rounds, whose starts and forms are counted together, repeats included. The second had more and other distortions, and handed up to twice as many forms to r²SCAN. HSE06 relaxed the lowest of them, and further starts. Each charge's lowest state was then solved again with a free spin and a search for lower electronic states. A charge counts only if it stays at the defect, and its periodic images are removed by this study's own solution of Komsa and Pasquarello's model for layered dielectrics. The single points are only of the charges that HSE06 holds. So small a cell can't show a shallow level. A layer's band edges are calculated apart, in the same functional on a k-mesh, and lined up by the potential at its inner atoms. They are the bulk material's, and lack a thin layer's confinement, though a monolayer's are those of the lone sheet. A crystal's have r²SCAN's shift from spin–orbit coupling, which nothing else has, and a glass's lie in the tails of its bands. No energy has vibrations or temperature.", "known_errors": "Against 10 measured activation energies of H₂'s reaction with dangling bonds and of the H's loss, with zero-point terms, HSE06 was 0.35 eV off on average (16% of their size). That missed our marks, but beat predicting no change between like cases. The others' mean misses were: HISS 0.36 eV (17%), r²SCAN 0.39 eV (18%). At the Si and Ge of a channel, its barriers counted from H₂ in the gas were on average 0.33 eV too low (21%), and its energies to free an H atom 0.48 eV too high (18%). Some of the measured barriers count from H₂ dissolved in the oxide, which could move that first error by 0.1 eV (6%) either way. Those are all in Si, SiGe, SiC or SiO₂, and no other material's, passivant's or step's energy was checked. r²SCAN's anharmonic X–H stretches were on average 2.6% from 12 measured ones, some of them on free surfaces. That failed our check, as it did no better between like cases than predicting no change. Against 10 measured levels of dangling bonds at Si and SiC under SiO₂, HSE06 was 0.58 eV off on average (28% of the gap). That failed our check, as it did no better between like cases than predicting no change. On Si its +1/0 levels were on average 0.31 eV too low (28%), and its 0/−1 levels 0.13 eV too high (12%). On SiC those of a C adatom over a second-layer C, which may not be the measured centre, were 2.01 eV too high (62%). Against 46 measured levels of main-group defects in bulk crystals, placed in the middle of such stacks' channels, HSE06 gave a value for 43, and was 0.13 eV off on average (7% of the gap). That missed our marks, but beat predicting no change between like cases. Against 24 measured levels of transition metals placed likewise, HSE06 was 0.18 eV off on average (13% of the gap). That passed our check. Against 9 measured levels in insulators, which are less surely assigned, HSE06 gave a value for 7, and was 0.54 eV off on average (8% of the insulator's calculated gap), mostly too low. That missed our marks, but beat predicting no change between like cases. Against 36 measured valence offsets at insulators, HSE06 was 0.73 eV off on average (36% of their size), mostly too low. That missed our marks, but beat predicting no change between like cases. HSE06's isotropic hyperfine couplings were a median of 22% from 9 measured ones. That missed our marks, but beat predicting no change between like cases. This stack's HSE06 barrier for holes from GaAs into amorphous HfO₂, as a mean over its interfaces, is 0.92 eV (38%) over the median of 3 laboratories' measurements, which span 0.8 eV. This stack's HSE06 barrier for electrons from the valence edge of GaAs into amorphous HfO₂, as a mean over its interfaces, is 1.04 eV (32%) under one laboratory's measurement. A 4×4 k-mesh moved r²SCAN's formation energies of seven defects by up to 0.03 eV (about 1%) in a stack on Si that is 12 Å wide, and a Si vacancy's by 0.18 eV (about 5%) in one of 11 Å. The search for forms had one round unless the method says two, and it can miss a lower one, above all in a glass. After one round, a harder search put some charge over 0.1 eV lower in r²SCAN in 18 of 70 random defects, by 0.55 eV on average (19% of those formation energies) and up to 1.3. After two, a third round did so in 8 of 50 others, by 0.47 eV on average (23% of those formation energies) and up to 1.0. A state with fewer than two unpaired electrons had our DFT code's light search for lower electronic states, and its standard one lowered none of 180 such states. In 139 defects, VASP's r²SCAN levels on the same structures differed by 0.02 eV on average (0.8% of the first layer's HSE06 gap). In 73 cases drawn at random, a wider search from another seed found a passivated form over 0.1 eV lower in r²SCAN for 21, by up to 3.44 eV (74% of its binding energy). In 69 cases, VASP's r²SCAN binding energy on the same structures differed by 0.03 eV on average (0.5%).", "notes": ["The stack was built round an H atom at this site, so a larger passivant may have less room than one that was there as the insulator grew.", "In each charge the search preferred forms in which the passivant stays as a cap on that atom. One with other bonds can be lower.", "In HSE06 the passivant isn't only a cap, as it also bonds to other atoms: in charge 0, Hf184. Such a charge's energies aren't those of one bond.", "With the passivant: No other charge was run, as no form had an orbital at the defect that could take one in that range. This cell can't show a shallow level."], "conventions": "Edges, levels and orbitals count from each functional's own valence edge of GaAs, where that layer comes nearest to the bare defect. A built-in field makes that edge vary with depth, which moves any energy that changes the charge. A binding energy is what it takes to remove the passivant, and a reaction energy is negative where passivation gives energy off. An energy at an edge or at mid-gap has the Fermi level there in GaAs, and each defect in its lowest held charge. Atoms keep their numbers in the clean stack, added ones follow those, and z runs across the layers. Each near atom is at its periodic image nearest the defect, so a bond may cross the cell's edge. An IAO charge is an atom's charge in our DFT code's intrinsic atomic orbitals.", "band_edges_eV": {"HSE06": {"GaAs": {"valence": 0.0, "conduction": 1.25}, "amorphous HfO₂": {"valence": -3.11, "conduction": 2.45}}, "HISS": {"GaAs": {"valence": 0.0, "conduction": 1.62}, "amorphous HfO₂": {"valence": -3.54, "conduction": 2.82}}, "TASK": {"GaAs": {"valence": 0.0, "conduction": 1.56}, "amorphous HfO₂": {"valence": -2.75, "conduction": 2.57}}, "r²SCAN": {"GaAs": {"valence": 0.0, "conduction": 0.85}, "amorphous HfO₂": {"valence": -2.57, "conduction": 1.87}}, "G₀W₀ from HSE06, in the bulk crystal, on HSE06's scale, with no like correction to the defect's levels": {"known_error": "G₀W₀'s edges aren't shown to be better than the hybrids'. It has no vertex terms or vibrations, its gap of Si is 1.41 eV, or 26% over the 1.12 measured at room temperature, and a start from r²SCAN made seven crystals' gaps 6 to 15% narrower.", "GaAs": {"valence": -0.58, "conduction": 0.91}}}, "binding_energy_eV": {"against a free Cl atom": {"with both in charge 0": {"HSE06": 3.6, "HISS": 3.74, "r²SCAN": 3.77}, "at the valence edge": {"HSE06": 2.48, "HISS": 2.42, "r²SCAN": 2.96}, "at mid-gap": {"HSE06": 3.1, "HISS": 3.23, "r²SCAN": 3.39}, "at the conduction edge": {"HSE06": 3.48, "HISS": 3.53, "r²SCAN": 3.77}}}, "reaction_energy_at_mid-gap_eV": {"exchanging atoms with Cl₂ molecules": {"HSE06": -1.8, "HISS": -2.02, "r²SCAN": -2.1}, "from HCl, giving off 1/2 H₂": {"HSE06": -0.82, "HISS": -1.0, "r²SCAN": -1.13}}, "effect on the gap of GaAs": {"bare, it has a deep level in the gap; with the passivant, it is neutral across the gap": ["HSE06", "HISS", "r²SCAN"]}, "lowest_held_charges_as_the_Fermi_level_rises_through_that_gap": {"bare": {"HSE06": ["+1", "0", "−1"], "HISS": ["+1", "0", "−1"], "TASK": ["+1", "0", "−1"], "r²SCAN": ["+1", "0"]}, "passivated": {"HSE06": ["0"], "HISS": ["0"], "r²SCAN": ["0"]}}, "charge_transition_levels_eV": {"bare": {"+1/0": {"HSE06": 1.12, "HISS": 1.32, "TASK": 0.96, "r²SCAN": 0.81}, "0/−1": {"HSE06": 1.14, "HISS": 1.41, "TASK": 1.18, "r²SCAN": 0.9}}, "passivated": "No deep level was found."}, "agreement_of_the_functionals": {"spread_of_the_binding_energy_at_mid-gap": "0.29 eV, or 9% of HSE06's binding energy", "all_give_the_reaction_with_the_elements_one_sign": true, "all_give_one_effect_on_the_gap": true}, "bare_at_mid-gap_in_HSE06": [{"charge": "+1", "net_spin_moment_mu_B": 0, "atoms": [{"atom": "Ga2", "bonds_angstrom": {"As1": 2.415, "As3": 2.427, "As14": 2.431}, "bond_angles_degrees": [114.7, 118.1, 122.4], "iao_charge": 0.27, "iao_charge_in_the_clean_stack": 0.1}], "largest_move_of_a_host_atom_angstrom": {"within 5 Å": 0.53, "beyond": 0.07}, "localised_orbitals": [{"eV": 1.67, "spin": "both", "filling": 0.0, "share_on_the_near_atoms": 0.68, "largest_shares": {"Ga2": 0.34}}], "included_correction_for_periodic_images_eV": 0.06}], "passivated_in_HSE06": [{"charge": "0", "net_spin_moment_mu_B": 0, "atoms": [{"atom": "Cl218", "bonds_angstrom": {"Ga2": 2.248, "Hf184": 2.844}, "bond_angles_degrees": [125.3], "iao_charge": -0.28}, {"atom": "Ga2", "bonds_angstrom": {"Cl218": 2.248, "As1": 2.455, "As14": 2.457, "As3": 2.469}, "bond_angles_degrees": [87.0, 105.9, 109.3, 115.4, 115.5, 121.6], "iao_charge": 0.22, "iao_charge_in_the_clean_stack": 0.1}], "new_bonds_angstrom": {"Ga2–Cl218": 2.25, "Hf184–Cl218": 2.84}, "largest_move_of_a_host_atom_angstrom": {"within 5 Å": 0.36, "beyond": 0.06}, "included_correction_for_periodic_images_eV": 0.0, "near_atoms_angstrom": {"Ga2": [-0.86, 0.1, 0.71], "Cl218": [0.86, -0.1, -0.71], "As14": [0.8, 0.17, 2.52], "As3": [-2.29, -1.88, 0.34], "O209": [-1.06, 0.72, -2.7], "As1": [-2.21, 2.14, 0.45], "Hf184": [0.77, 0.49, -3.49], "Ga19": [2.37, -1.76, 2.19], "O153": [1.14, -1.62, -3.14], "O118": [0.56, 2.52, -2.69], "O132": [2.52, 1.07, -2.59], "O167": [-1.71, -2.14, -2.83], "Ga4": [-0.81, -3.81, 0.57], "As9": [3.61, -1.85, 0.0], "As7": [3.43, 2.42, 0.27], "Hf200": [-0.02, -3.22, -2.98], "Ga28": [-0.58, 0.22, 4.53], "Ga13": [-3.51, -1.73, 2.45], "Ga18": [-3.53, 2.15, 2.5]}}], "run_times": ["r²SCAN relaxation in our DFT code, 6 runs (216 to 217 atoms): 143 to 252 s each on 16 vCPUs (AMD EPYC).", "search of the defect's forms with the learned potential PET-MAD, 3 runs (216 to 217 atoms): 149 to 199 s each on 16 vCPUs (AMD EPYC, Intel Xeon).", "r²SCAN single point with a search for lower states in our DFT code, 4 runs (216 to 217 atoms): 188 to 282 s each on 32 vCPUs (AMD EPYC, Intel Xeon).", "r²SCAN rough single points on the proposed forms in our DFT code, 3 runs (216 to 217 atoms): 194 to 368 s each on 16 vCPUs (AMD EPYC, Intel Xeon, Intel Xeon Platinum 8259CL).", "r²SCAN relaxation in our DFT code, 4 runs (216 atoms): 187 to 298 s each on 32 vCPUs (AMD EPYC).", "HSE06 relaxation in our DFT code (217 atoms): 416 s on 32 vCPUs (AMD EPYC).", "HSE06 single point with a search for lower states in our DFT code, 3 runs (216 to 217 atoms): 73 to 77 s each on one H100.", "HSE06 relaxation in our DFT code, 2 runs (216 to 217 atoms): 21 to 23 s each on one H100.", "HSE06 relaxation in our DFT code, 2 runs (216 atoms): 21 to 35 s each on one H200.", "HSE06 single point with a search for lower states in our DFT code, 2 runs (216 atoms): 69 to 72 s each on one H200.", "HISS single point with a search for lower states in our DFT code, 4 runs (216 to 217 atoms): 79 to 97 s each on one H200.", "TASK single point with a search for lower states in our DFT code, 3 runs (216 atoms): 199 to 443 s each on 32 vCPUs (AMD EPYC).", "TASK single point with a search for lower states in our DFT code (217 atoms): 24 s on one H200.", "r²SCAN relaxation in our DFT code, 3 runs (217 atoms): 14 to 17 s each on one H100.", "relaxations with a learned potential, and not DFT, 2 runs (217 atoms): 4 to 6 s each on one shared H100.", "r²SCAN single point with a search for lower states in our DFT code (217 atoms): 19 s on one H100.", "HISS single point with a search for lower states in our DFT code (217 atoms): 100 s on one H100."]}